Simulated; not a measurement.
{"formula": "SiTe", "space_group": "Cmc2_1", "property": "spin–orbit splittings at the band edges", "method": {"name": "r²SCAN with spin–orbit coupling", "program": "dft", "known_error": "In our tests on 11 semiconductors with no atom heavier than tellurium, r²SCAN's split-off energies were typically 5% under the measured ones (in Carrier and Wei, arXiv:cond-mat/0403409), while its gaps are usually too narrow, and its spin splittings have had only one test against measurement (Sakano et al., arXiv:1205.3005)."}, "notes": ["The bands, and so the gap, were made self-consistent with spin–orbit coupling, with no atom moved.", "Coordinates of k are in the reciprocal axes of the conventional cell.", "The remaining notes are on the crystal's structure and ground state.", "Without spin–orbit coupling, a narrow gap in r²SCAN+rVV10 of a compound of Sb, Te, Hg or Tl can be too wide as well as too narrow."], "structure": {"cell": {"a": 3.839, "b": 14.69, "c": 4.066}, "sites": [["Si", "4a", 0, 0.0414, 0], ["Te", "4a", 0, 0.3496, 0.3936]], "relaxed_in": "r²SCAN+rVV10", "starting_structure": "a calculated one from the Alexandria database"}, "values": {"r²SCAN_gap_without_the_coupling_eV": 0.67, "r²SCAN_gap_with_the_coupling_eV": 0.6, "valence_top_at": "near k = (0, 0.71, 0.1)", "conduction_bottom_at": "near k = (0.47, 0.42, 0)", "valence_spin_splitting_meV": 69, "conduction_spin_splitting_meV": 35, "conduction_spin_splitting_coefficient_α_eV_Å": 0.32}, "measured": ["Measured on SiTe (amorphous): optical gap 1.24 eV (mobility edge to mobility edge transition, pump-probe reflectivity)."], "ground_state": {"method": "r²SCAN+rVV10", "program": "dft", "energy_above_hull_meV_per_atom": 58, "magnetic_order": "none"}, "notes_on_the_results": {"notes": ["Without the coupling, neither edge is a threefold level that lies clear of the other bands, so no split-off energy is given.", "Spins at the valence edge: the band's two branches lie 69 meV apart, with their spins along [1 0 0]. The edge is a valley away from the k-points at which time reversal makes them meet, so it has no linear coefficient. Of such points the band comes nearest to the edge at the zone-boundary point k = (0.5, 0.5, 0), 134 meV lower, near which its branches part by 2αk, with α of 0.21 eV Å roughly along [1 0 0] and 0.09 across it.", "Spins at the conduction edge: the band's two branches lie 35 meV apart. The edge lies 0.058 Å⁻¹ from the zone-boundary point k = (0.5, 0.5, 0), where time reversal makes them meet, and 8.0 meV lower than the band there. Near that point they part by 2αk, with a linear coefficient α of 0.32 eV Å roughly along [2 1 0] and 0.07 across it. The spins keep mostly to one axis, along [2 1 0]. Their component along it makes up 94% of their squared length, with each direction of k weighted by its splitting squared. By the same measure, Rashba's pattern makes up 0%. The points that are equivalent to it, or nearly, have other axes, and over them all the share is 74%.", "The remaining notes are on the crystal's structure and ground state.", "The crystal's relaxation began in space group P2_1 with 4 atoms in the primitive cell, and ended within 0.03 Å of the higher symmetry of space group Cmc2_1."]}, "run_times": {"this_property": ["r²SCAN single point, 2 runs (4 atoms): 5 s (72 k-points) and 8 s (336 k-points) on 4 vCPUs (Intel Xeon).", "r²SCAN single point with band energies, 2 runs (4 atoms, 216 k-points): 8 s (bands at 51 k-points) and 16 s (bands at 203 k-points) on 4 vCPUs.", "r²SCAN+SOC single point with band energies (4 atoms, 189 k-points, with a search for the band edges over many further k-points): 9 s on 16 vCPUs (AMD EPYC).", "Together these used 4.9 vCPU-minutes."]}}